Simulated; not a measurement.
{"formula": "V4Cr2C3S3", "space_group": "C2/c", "property": "magnetic ground state among collinear orders", "method": {"name": "r²SCAN", "program": "dft", "known_error": "On metals of V to Ni other than oxides and halides in our tests, it told rightly whether a magnet has a net moment or is an antiferromagnet in 82 of 96, made strong magnets' net moments 14% too large on average, and gave moments to 13 of 22 that have no magnetic order. Its competing phases and elements may have used any of our builds. Put on one zero, their energies agreed within 0.13 meV per atom in nine of ten, but about one magnetic run in fifty ended in another state."}, "notes": ["The moments are spins alone, and a site's is that within a sphere whose radius is about 0.4 of its atom's shortest bond.", "A label such as V1 counts that element's sites, in the structure's order.", "Plain r²SCAN's moments in the antiferromagnetic metals that we tested were about right where the measured ones are large, but 1 to 2 μB too high where those are about 2 μB or less. Plain r²SCAN also gives moments, small or large, to many metals that have no magnetic order.", "r²SCAN puts the magnetic metals Cr, Fe and Co too low in energy beside many of their compounds, so this crystal's energy above the hull may be too high."], "caution": "Some of these results are doubtful; see the notes after them.", "structure": {"cell": {"a": 9.48, "b": 5.478, "c": 11.08, "beta": 106.65}, "sites": [["V", "8f", 0.1152, 0.0835, 0.095], ["V", "8f", 0.2186, 0.084, 0.405], ["Cr", "8f", 0.052, 0.4167, 0.9059], ["C", "4c", 0.25, 0.25, 0], ["C", "8f", 0.0828, 0.251, 0.5], ["S", "4e", 0, 0.9116, 0.25], ["S", "8f", 0.1639, 0.4193, 0.2495]], "relaxed_in": "r²SCAN", "starting_structure": "a calculated one from the Open Quantum Materials Database"}, "values": {"magnetic_order": "antiferromagnetic", "kind_of_order_is_decided_in_this_method": true, "net_moment_μB_per_formula_unit": 0.0, "site_moments_μB": {"V1": [0.87, -0.87], "V2": [0.87, -0.87], "Cr": [2.08, -2.08]}, "list_of_orders": [{"order": "the ground state's order (spins opposed in all of the Cr–Cr pairs at 2.71 Å, all of the Cr–V2 pairs at 2.71 Å, all of the Cr–V1 pairs at 2.71 Å, all of the V1–V2 pairs at 2.72 Å, all at 3.29 Å, all of the Cr–Cr pairs at 3.31 Å, all of the V1–V1 pairs at 4.56 Å, all of the V2–V2 pairs at 4.56 Å and all of the Cr–V1 pairs at 4.57 Å)", "energy_meV_per_magnetic_atom": -58}, {"order": "spins opposed in all of the Cr–Cr pairs at 2.71 Å, all of the Cr–V2 pairs at 2.71 Å, all of the Cr–V1 pairs at 2.71 Å, all of the V1–V2 pairs at 2.72 Å, none at 3.29 Å, none of the Cr–Cr pairs at 3.31 Å, none of the V1–V1 pairs at 4.56 Å, none of the V2–V2 pairs at 4.56 Å and none of the Cr–V1 pairs at 4.57 Å", "energy_meV_per_magnetic_atom": -31}, {"order": "spins opposed in all of the Cr–Cr pairs at 2.71 Å, none of the Cr–V2 pairs at 2.71 Å, all of the Cr–V1 pairs at 2.71 Å, all of the V1–V2 pairs at 2.72 Å, all at 3.29 Å, all of the Cr–Cr pairs at 3.31 Å, 1/3 of the V1–V1 pairs at 4.56 Å, 1/3 of the V2–V2 pairs at 4.56 Å and 2/3 of the Cr–V1 pairs at 4.57 Å (0.2 to 0.7 μB on V)", "energy_meV_per_magnetic_atom": -21}, {"order": "parallel spins (0.2 μB on only half of the V)", "energy_meV_per_magnetic_atom": 0}]}, "ground_state": {"method": "r²SCAN", "program": "dft", "energy_above_hull_meV_per_atom": 161}, "notes_on_the_results": {"notes": ["By their coarse meshes of k-points, the list's energies can be several meV off.", "Spins are opposed in all of the Cr–Cr pairs at 2.71 Å and in all of the Cr–V2 pairs at 2.71 Å. The spins form alternating (001) layers, 2.0 to 3.3 Å apart.", "This is the lowest state found from 27 collinear starts. The list's distances and energies, per V or Cr atom, are from rougher runs with fewer k-points, on one structure close to the final one. With the two compared states relaxed and with the full k-points, this state lies 25 meV per V or Cr atom below the state whose large Cr spins are parallel. The list leaves out further states, from −1.7 up.", "The ground state's bands, in r²SCAN, touch or overlap only slightly, and that functional can close a real gap."]}}